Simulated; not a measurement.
{"formula": "V6O13", "space_group": "C2/m", "property": "magnetic ground state among collinear orders", "method": {"name": "r²SCAN+U (U = 1 eV on V)", "program": "dft", "known_error": "On oxides and halides with a U in our tests, it told rightly whether a magnet has a net moment or is an antiferromagnet in 158 of 184, missed measured ordered moments by 0.3 μB on average, and gave an order to 10 of 11 that really have none. Its competing phases and elements may have used any of our builds. Put on one zero, their energies agreed within 0.13 meV per atom in nine of ten, but about one magnetic run in fifty ended in another state."}, "notes": ["The moments are spins alone, and a site's is that within a sphere whose radius is about 0.4 of its atom's shortest bond.", "A label such as V2 counts that element's sites, in the structure's order.", "The polarisation is averaged over about 0.1 eV.", "A U can give moments to a compound with one d electron that really has none, as it does the metal SrVO₃, and VO₂, whose ions really pair."], "caution": "Some of these results are doubtful; see the notes after them.", "structure": {"cell": {"a": 11.914, "b": 3.663, "c": 10.146, "beta": 100.83}, "sites": [["V", "4i", 0.0868, 0, 0.6385], ["V", "4i", 0.1474, 0, 0.0019], ["V", "4i", 0.2125, 0, 0.364], ["O", "2a", 0, 0, 0], ["O", "4i", 0.0607, 0, 0.4069], ["O", "4i", 0.1135, 0, 0.8033], ["O", "4i", 0.1772, 0, 0.1988], ["O", "4i", 0.2483, 0, 0.591], ["O", "4i", 0.3196, 0, 0.9991], ["O", "4i", 0.3806, 0, 0.3852]], "relaxed_in": "r²SCAN+U (U = 1 eV on V)", "starting_structure": "a calculated one from the Alexandria database"}, "values": {"magnetic_order": "ferromagnetic", "kind_of_order_is_decided_in_this_method": false, "net_moment_μB_per_formula_unit": 4.0, "magnetisation_T": 0.21, "site_moments_μB": {"V2": 0.8, "V1": 0.24, "V3": 0.68, "O1": -0.18, "O6": -0.11, "O3": -0.06, "O4": -0.1, "O2": -0.08}, "spin_polarisation_at_fermi_level_percent": 100, "whole_band_gap_of_the_insulating_spin_eV": 2.77, "list_of_orders": [{"order": "parallel spins", "energy_meV_per_magnetic_atom": 0}, {"order": "spins opposed in none of the V2–V2 pairs at 3.06 Å, all of the V3–V3 pairs at 3.29 Å, none of the V2–V2 pairs at 3.51 Å, none of the V2–V3 pairs at 3.61 Å and none of the V2–V2 pairs at 3.66 Å", "energy_meV_per_magnetic_atom": 0.8}, {"order": "spins opposed in none of the V2–V2 pairs at 3.06 Å, none of the V3–V3 pairs at 3.29 Å, none of the V2–V2 pairs at 3.51 Å, half of the V2–V3 pairs at 3.61 Å and none of the V2–V2 pairs at 3.66 Å", "energy_meV_per_magnetic_atom": 9.7}, {"order": "spins opposed in half of the V2–V2 pairs at 3.06 Å, half of the V3–V3 pairs at 3.29 Å, all of the V2–V2 pairs at 3.51 Å, all of the V2–V3 pairs at 3.61 Å and all of the V2–V2 pairs at 3.66 Å", "energy_meV_per_magnetic_atom": 92}]}, "ground_state": {"method": "r²SCAN+U", "program": "dft", "energy_above_hull_meV_per_atom": 0}, "notes_on_the_results": {"notes": ["By their coarse meshes of k-points, the list's energies can be several meV off.", "The crystal's relaxation began in space group P2_1/c with 38 atoms in the primitive cell, and ended within 0.03 Å of the higher symmetry of space group C2/m.", "The magnetic order is undecided, since the lowest states are too close to rank with confidence. One of them has opposed spins and no net moment, and the values are for another. The pairs that O bridges at over 140° are V–O–V at 3.51 to 3.66 Å (144 to 180°).", "This is the lowest state found from 47 collinear starts. The list's distances and energies, per magnetic atom, are from rougher runs with fewer k-points, on the structure relaxed from parallel spins. With the two compared states relaxed and with the full k-points, the best other state lies 0.8 meV per magnetic atom higher. The list leaves out further states, from +10.3 up. The atoms that count as magnetic here are 2/3 of the V.", "The electrons with a U may settle in several states, and this is the lowest that a search found in this cell.", "It is a half-metal, with its gap in the minority spin.", "The crystal comes out as a metal with its U, which suits insulators: a U favours moments, and an order of charges or orbitals that would open a gap can be missed."]}}